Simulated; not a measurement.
{"formula": "Pb8Te", "space_group": "I4/mmm", "property": "optical response and colour of a metal", "method": {"name": "r²SCAN", "program": "dft", "known_error": "In our tests on 21 metals, its reflectance near 633 nm missed the measured one by 4 percentage points in the median, but by 19 to 28 in copper, TiN and AuAl₂, and in an earlier test by 38 in VN."}, "notes": ["The spectrum is that of independent particles, without local fields or spin–orbit coupling. The free electrons' damping isn't calculated, but taken as 0.1 eV. The transitions between bands are smeared by 0.1 eV, and their lifetimes, which would smooth peaks and dips, are left out.", "A reflectance is a flat surface's at normal incidence, and the colour is that of its mirror reflection in daylight. They and ε are means over polarisations. The film is free-standing and has that mean ε, and the sunlight is AM1.5G. The sphere is far smaller than the wavelength, and a value for a range is a mean over photon energy. The dip is the lowest clear local minimum from 390 to 750 nm, and its place is only rough.", "The lowest plasmon is taken as the first energy at which ε₁ rises through zero with an ε₂ under 2, or under 5 if that zero is sharp. The strongest peak of energy loss can lie far higher. Over 8 eV ε₁ often grazes zero, so the plasmon can be many eV wide, and another zero could have counted. Its energy hasn't been tested against measurement."], "structure": {"cell": {"a": 10.508, "c": 5.087}, "sites": [["Pb", "8h", 0.3304, 0.3304, 0], ["Pb", "8i", 0.3334, 0, 0], ["Te", "2a", 0, 0, 0]], "relaxed_in": "r²SCAN", "starting_structure": "a calculated one from the Alexandria database"}, "values": {"unscreened_plasma_energy_of_free_electrons_eV": 6.27, "least_unscreened_plasma_energy_over_polarisations_eV": 6.2, "polarisation_of_plasmon_and_onset": "none, as they are those of the mean ε", "lowest_plasmon_eV": 13.07, "interband_onset_eV": null, "reflectance_percent": {"450 nm": 71, "550 nm": 67, "633 nm": 69, "650 nm": 70}, "permittivity_at_633_nm": {"ε1": -14, "ε2": 24}, "dip_in_reflectance": {"wavelength_nm": 530, "reflectance_percent": 67}, "interband_ε2": {"0.5 eV": 161, "0.75 eV": 76, "1 eV": 53, "1.25 eV": 31, "1.5 eV": 24, "2 eV": 24, "3 eV": 15, "5 eV": 2.5}, "plasmonic_quality_−ε1/ε2_at_633_nm": 0.59, "colour_CIELAB": {"L*": 86, "a*": 2, "b*": -2, "C*": 3}, "sunlight_absorbed_by_an_opaque_piece_percent": 24, "daylight_through_a_10_nm_film_percent": 16, "width_of_hyperbolic_range_eV": 0.0, "absorption_of_a_small_sphere_in_water_um2_per_um3": {"400 to 700 nm": 10, "700 to 1350 nm": 2.9}, "mean_interband_ε2_from_800_to_2500_nm": 60}, "ground_state": {"method": "r²SCAN", "program": "dft", "energy_above_hull_meV_per_atom": 105, "magnetic_order": "none"}, "notes_on_the_results": {"notes": ["The free electrons' plasma energy is 6.27 eV (6.2 across c and 6.4 along c). With the transitions between bands, the lowest plasmon lies at 13.07 eV, where the mean ε₁ rises through zero and ε₂, with the free electrons' part, is 0.43.", "The mean ε₂ of the transitions between bands is already over 1 at 0.3 eV, the lowest energy that is looked at, so no onset is given. A clear window, in which it stays under 1 just above the plasmon, is looked for only where the plasmon lies under 5 eV.", "The absorption of a small sphere of it in water has no strong, clear peak between 0.5 and 5 eV, but rises to 80 μm² per μm³ by 5 eV. The sphere's plasmon needs ε₁ near −3.5 and a small ε₂."]}, "run_times": {"this_property": ["r²SCAN single point with independent-particle optics (9 atoms, 192 k-points, 76 empty bands): 12 min on 4 vCPUs (AMD EPYC)."]}}